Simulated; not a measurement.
{"formula": "Sr4Ca3Ag2", "space_group": "C2/m", "property": "Bader charges", "method": {"name": "r²SCAN, with Bader's analysis of the density", "program": "our DFT code", "known_error": "In our tests on over 100 crystals, our DFT code's and VASP's mean charges of an element differed by 0.01 e in the median, and by about 0.3 e at most, in perchlorates, where our DFT code's match a calculation with all the electrons."}, "notes": ["Sites are numbered by element in the order of the structure's list, and are given only where an element's atoms differ by 0.05 e or more.", "A Bader charge is not an oxidation state: in a salt it's usually smaller, and in an alloy it also counts how the atoms share the space.", "Our own script averages the atoms' charges, and gives any maximum of the density on a bond between two like atoms of a non-metal or metalloid to those atoms.", "Electrons between the atoms, as in an electride, count as an atom's unless the density has a maximum there."], "caution": "The crystal's structure or ground state is in some doubt; see the notes after the results.", "values": {"mean_charges_e": {"Sr": 0.86, "Ca": 0.43, "Ag": -2.38}, "charges_of_unlike_sites_e": {"Sr1": 0.91, "Sr2": 0.81, "Ca1": 0.93, "Ca2": 0.19}, "mean_basin_volumes_Å3": {"Sr": 35.7, "Ca": 37.7, "Ag": 58.7}}, "structure": {"cell": {"a": 19.003, "b": 4.271, "c": 10.174, "beta": 115.29}, "sites": [["Sr", "4i", 0.2314, 0, 0.1512], ["Sr", "4i", 0.3732, 0, 0.6148], ["Ca", "2a", 0, 0, 0], ["Ca", "4i", 0.0724, 0, 0.6968], ["Ag", "4i", 0.3954, 0, 0.0658]], "relaxed_in": "r²SCAN", "starting_structure": "a calculated one from the Alexandria database"}, "ground_state": {"method": "r²SCAN", "program": "our DFT code", "energy_above_hull_meV_per_atom": 32, "magnetic_order": "none", "kind_of_order_is_decided_in_this_method": false}, "notes_on_the_results": {"notes": ["The remaining notes are on the crystal's structure and ground state.", "The magnetic order is undecided, since the runs disagree on how the lowest states rank."]}, "run_times": {"this_property": ["Our DFT code, r²SCAN single point with Bader charges (9 atoms, 288 k-points): 15 s on 16 vCPUs (AMD EPYC)."]}}